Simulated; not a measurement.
{"formula": "Y2Ga8Al", "space_group": "P4/mmm", "property": "plasma frequency and Fermi velocity", "method": {"name": "r²SCAN", "program": "The DFT code and BoltzTraP2 26.3.1", "known_error": "In our tests on 28 metals, its plasma frequencies missed the measured ones by 13% in the median and were mostly too high, most of all in the magnets Fe and FeSn, at 1.7 and 2.6 times the measured."}, "notes": ["BoltzTraP2 interpolated the bands from 4224 irreducible k-points. The sums over the Fermi surface are at 300 K, without spin–orbit coupling. The plasma frequency is Drude's, unscreened. All electrons are taken to have one mean free path λ, which isn't calculated. Correlations that make electrons heavier are left out."], "structure": {"cell": {"a": 4.393, "c": 10.982}, "sites": [["Y", "2g", 0, 0, 0.3098], ["Ga", "2e", 0, 0.5, 0.5], ["Ga", "2h", 0.5, 0.5, 0.3111], ["Ga", "4i", 0, 0.5, 0.1263], ["Al", "1a", 0, 0, 0]], "relaxed_in": "r²SCAN", "starting_structure": "a calculated one from the Alexandria database"}, "values": {"plasma_frequency_eV": 5.57, "rms_fermi_velocity_1e5_m_per_s": 7.94, "resistivity_times_mean_free_path_1e-16_ohm_m2": 14.1, "lowest_plasma_frequency_eV": 5.4, "highest_plasma_frequency_eV": 5.89, "resistivity_times_mean_free_path_along_best_axis_1e-16_ohm_m2": 13.0, "resistivity_times_mean_free_path_along_worst_axis_1e-16_ohm_m2": 14.8}, "ground_state": {"method": "r²SCAN", "program": "dft", "energy_above_hull_meV_per_atom": 81, "magnetic_order": "none"}, "notes_on_the_results": {"notes": ["The plasma frequency is 5.40 eV in the ab plane and 5.89 along c, with a root mean square of 5.57. On their own k-mesh, these sums have 0.36 states per eV and atom at the Fermi level.", "The resistivity times λ is 14.8 × 10⁻¹⁶ Ω m² in the ab plane and 13.0 along c, with a harmonic mean of 14.1."]}, "run_times": {"this_property": ["r²SCAN single point with band energies (11 atoms, 200 k-points, bands at 50 k-points): 22 s on 4 vCPUs (AMD EPYC).", "r²SCAN single point with band energies, 11 runs (11 atoms, 200 k-points): from 8 s (bands at 105 k-points) to 42 s (bands at 2,112 k-points) on 16 vCPUs, summing to 4.2 min.", "BoltzTraP2, band interpolation and Boltzmann transport, 5 runs (11 atoms, 5 bands): from 6 s (50 irreducible k-points) to 31 s (1,560 irreducible k-points) on 4 vCPUs (AMD EPYC), summing to 72 s.", "BoltzTraP2, band interpolation and Boltzmann transport (11 atoms, 5 bands, 4,224 irreducible k-points): 85 s on 32 vCPUs (AMD EPYC).", "Together these used 2.0 vCPU-hours."]}}